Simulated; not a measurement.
{"formula": "Y3Rh2AuZn3", "space_group": "P-62m", "property": "relaxed structure and formation energy", "method": {"name": "r²SCAN", "program": "dft", "known_error": "On alloys and other crystals with few anions or none in our tests, it missed measured formation enthalpies by 0.05 eV per atom and volumes by 1.5% on average. Its competing phases and elements may have used any of our builds. Put on one zero, their energies agreed within 0.13 meV per atom in nine of ten, but about one magnetic run in fifty ended in another state."}, "notes": ["A learned potential took the relaxation's first steps, and DFT finished it. No distortion of lower symmetry was looked for, except any that an order of spins or orbitals brings, so the crystal may be unstable against one.", "The values with spin–orbit coupling rest on a further run, with no atom moved. All the others leave it out.", "The hull is built from a list of measured and predicted phases of these elements, in the same method. Most of those were relaxed by a learned potential and then loosely by DFT, which in a few left the potential's cell as it was.", "In our tests the cohesive energies of 22 transition metals missed by 0.4 eV per atom on average, and a compound carries its elements' errors in proportion.", "The states at the Fermi level are averaged over about 0.1 eV.", "The formation energy is relative to hcp Y (ferromagnetic in r²SCAN, unlike the real metal; the moments lower that metal by about 40 meV per Y atom), fcc Rh, fcc Au and hcp Zn.", "Our list of phases has no other structure of this formula, so none was compared."], "structure": {"cell": {"a": 7.248, "c": 3.828}, "sites": [["Y", "3f", 0.4101, 0, 0], ["Rh", "2d", "1/3", "2/3", 0.5], ["Au", "1a", 0, 0, 0], ["Zn", "3g", 0.7367, 0, 0.5]], "relaxed_in": "r²SCAN", "before_relaxation": {"source": "a calculated one from the Open Quantum Materials Database", "space_group": "P-62m", "cell": {"a": 7.29, "c": 3.854}, "sites": [["Y", "3f", 0.4103, 0, 0], ["Rh", "2d", "1/3", "2/3", 0.5], ["Au", "1a", 0, 0, 0], ["Zn", "3g", 0.7362, 0, 0.5]]}}, "values": {"formation_energy_eV_per_atom": -0.733, "energy_above_hull_meV_per_atom": 19, "cohesive_energy_eV_per_atom": 4.19, "band_gap_eV": 0.0, "states_at_fermi_level_per_eV_per_atom": 0.45, "unenhanced_sommerfeld_coefficient_mJ_per_K2_per_mol_of_atoms": 1.07, "density_g_per_cm3": 8.25, "volume_Å3_per_atom": 19.35, "magnetic_order": "none", "formation_energy_with_spin_orbit_eV_per_atom": -0.739, "band_gap_with_spin_orbit_eV": 0.0, "states_at_fermi_level_with_spin_orbit_per_eV_per_atom": 0.46, "dimensions_of_bonding": 3, "is_polar": false, "nearest_neighbours_Å": {"Au–Zn": 2.7, "Rh–Zn": 2.71, "Y–Rh": 2.91}, "neighbours": {"Y": "4 Rh at 2.91 Å, 1 Au at 2.97 Å and 6 Zn (2 at 3.04 and 4 at 3.24 Å)", "Rh": "3 Zn at 2.71 Å and 6 Y at 2.91 Å", "Au": "6 Zn at 2.70 Å and 3 Y at 2.97 Å", "Zn": "2 Au at 2.70 Å, 2 Rh at 2.71 Å, 6 Y (2 at 3.04 and 4 at 3.24 Å) and 2 Zn at 3.31 Å"}, "shortest_distances_of_other_pairs_Å": {"Y–Y": 3.8, "Rh–Rh": 3.83, "Au–Au": 3.83}, "lowest_mixture_of_other_formulas": [{"formula": "YRhZn", "space_group": "Pnma", "share_of_atoms": 0.667, "formation_energy_eV_per_atom": -0.753, "structure_is_from": "the Materials Project"}, {"formula": "YAuZn", "space_group": "Pnma", "share_of_atoms": 0.333, "formation_energy_eV_per_atom": -0.749, "structure_is_by_analogy": true}], "energy_above_that_mixture_meV_per_atom": 19}, "notes_on_the_results": {"notes": ["No lower state came from starting with parallel or opposed spins."]}, "run_times": {"relaxation_and_ground_state": ["The learned potential PET-MAD, first guess at the structure, which DFT may not use (9 atoms): 19 s on 4 vCPUs (AMD EPYC).", "r²SCAN single point, 11 runs: from 9 s (9 atoms, 225 k-points, light settings) to 30 s (18 atoms, 5×5×5 k-mesh, spin-polarised, light settings) on 4 vCPUs (AMD EPYC), summing to 3.2 min.", "r²SCAN single point, 3 runs (18 atoms, spin-polarised, light settings): from 21 s to 28 s (both of those: 180 k-points) on 16 vCPUs (AMD EPYC), summing to 73 s.", "r²SCAN relaxation (9 atoms, 270 k-points, 7 steps): 32 s on 4 vCPUs (AMD EPYC).", "r²SCAN relaxation (9 atoms, 637 k-points, 5 steps): 12 s on 16 vCPUs (AMD EPYC).", "r²SCAN single point with band energies (9 atoms, 360 k-points, bands at 128 k-points): 13 s on 16 vCPUs (AMD EPYC).", "r²SCAN single point with density of states (9 atoms, 128 k-points, 1,024-point k-mesh for the density of states): 21 s on 4 vCPUs (AMD EPYC).", "r²SCAN+SOC single point with density of states (9 atoms, 128 k-points, 1,024-point k-mesh for the density of states): 24 s on 16 vCPUs (AMD EPYC).", "Together these used 50 vCPU-minutes."]}}